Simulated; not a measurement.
{"material": "amorphous Ba₀.₆La₀.₄O₁.₂ on InGaAs₂", "family": "amorphous insulators on silicon, germanium and other cubic channels", "design": {"channel": "InGaAs2", "host": "Ba", "guest": "La", "share": 0.4, "nitrogen": 0}, "what": "one periodic stack of amorphous Ba₀.₆La₀.₄O₁.₂ and InGaAs₂(001), with two interfaces", "formula": "Ba33Ga24In24La22As40O78", "method": "A stack is periodic, with two abrupt interfaces on InGaAs₂(001), and has no native oxide, interlayer, hydrogen or fixed charge. Both of the channel's faces end in Ga and In. The insulator has just enough extra anions to take the electrons of the faces' cut bonds. The channel is an unstrained, ordered cell of eight atoms, and not a random alloy. The insulator was melted and quenched between the faces by the learned potential PET-MAD, with every mass set to 25 u, under restraints that keep the channel whole, its back bonds free of anions, the anions apart and the film unpolarised. Then r²SCAN relaxed it for up to about eight steps at one k-point, with the channel's inner planes held, and lined up the two sides by the potentials at their atoms. The insulator's edges are medians over 6 cells of the glass alone, which PET-MAD quenched and r²SCAN relaxed. They are from PBE0 with 1/ε∞ of exact exchange, in one snapshot of PET-MAD's zero-point and 300 K vibrations. The channel's edges are HSE06's at r²SCAN's lattice, with the valence edge raised as spin–orbit coupling raises r²SCAN's. The code is our DFT code, but for the channel's lattice and spin–orbit shift and the glass's ε∞, which are VASP's.", "check_against_measurements": {"summary": "This method failed its check, against internal photoemission from one group on 12 channels and photoemission from seven groups on silicon. Between channels, a change in the insulator's conduction edge over the channel's valence edge was 0.68 eV off (root mean square), where 0.5 was allowed and predicting no change gives 0.70. A change of insulator was 0.69 eV off for electrons, against 0.64, and 0.87 for holes, against 0.92. Without silica, both were about twice as far off as predicting no change. Against internal photoemission, the conduction edges of insulators other than silica lay 0.5 eV too low on silicon, on average, and 0.5 eV too high on germanium. Barriers for holes were 0.7 eV too high on average, and Al₂O₃'s and HfO₂'s on silicon 0.9 to 2.3 eV too high. Nine of the alloy channels weren't compared, SiGe among them. The channel's gap, which the barrier for electrons subtracts, is unchecked, as are the density, the permittivity and the bonds.", "properties": {}}, "caveats": ["The potential feels no long-range field, and it sets where the ions near the interface end up, and so the interface's dipole. Melting eight pairs again in r²SCAN moved their mean barriers by up to 0.7 eV, and the standard errors leave that out.", "A stack has a gap if r²SCAN gives it over 0.3 eV at its one k-point. The others are averaged in, and the mean is unsound if they are the majority.", "By our own rule, a cell is partly crystallised if its cations' strongest Bragg peak is over half a perfect crystal's. Glassy ones have 0.15 to 0.4 of it, and some lie between.", "The hybrid's gaps of these glasses can miss those of real films by about 2 eV either way. Silica's is 9.9 eV against a measured 8.9 (Afanas'ev and Stesmans, 2000)."], "this_stack": {"electron_barrier_ev": 1.877, "hole_barrier_ev": 1.714, "r2scan_gap_at_one_k_point_ev": 1.642}, "mean_of_all_stacks": {"electron_barrier_ev": 1.946, "hole_barrier_ev": 1.646, "percent_with_a_gap": 100.0}, "partly_crystallised": false, "strongest_bragg_peak_of_the_cations": 0.276, "mean_atom_of_the_channel_faces": {"bonds_to_insulator_anions": 2.0, "bonds_to_insulator_cations": 0.0, "bonds_along_the_face": 0.0, "share_with_under_four_bonds": 0.0}, "largest_force_left_ev_angstrom": 0.562, "quench_ps": 13.8, "structure_from_learned_potential": {"lattice_angstrom": [[11.782, 0.0, 0.0], [0.0, 11.782, 0.0], [0.0, 0.0, 38.362]], "sites_fractional": [["Ga", 0.9797, 0.9908, 0.3856], ["In", 0.2762, 0.269, 0.3837], ["Ga", 0.035, 0.52, 0.3889], ["In", 0.2346, 0.7237, 0.3823], ["Ga", 0.5243, 0.0225, 0.3851], ["In", 0.7476, 0.2299, 0.3872], ["Ga", 0.481, 0.4843, 0.379], ["In", 0.7876, 0.7805, 0.3883], ["As", 0.1184, 0.3742, 0.3477], ["As", 0.3896, 0.1237, 0.3461], ["As", 0.111, 0.8721, 0.3482], ["As", 0.3865, 0.628, 0.3424], ["As", 0.6237, 0.3713, 0.3474], ["As", 0.8889, 0.1286, 0.3454], ["As", 0.6207, 0.8715, 0.3484], ["As", 0.8966, 0.6298, 0.3498], ["Ga", 0.0027, 0.2533, 0.3074], ["In", 0.2483, 0.9983, 0.3085], ["Ga", 0.0015, 0.7511, 0.3072], ["In", 0.2483, 0.4981, 0.3066], ["Ga", 0.5038, 0.2503, 0.3073], ["In", 0.7507, 0.0013, 0.3078], ["Ga", 0.504, 0.7543, 0.3064], ["In", 0.7546, 0.505, 0.3091], ["As", 0.1151, 0.125, 0.2687], ["As", 0.385, 0.375, 0.2687], ["As", 0.1151, 0.625, 0.2687], ["As", 0.385, 0.875, 0.2687], ["As", 0.6151, 0.125, 0.2687], ["As", 0.885, 0.375, 0.2687], ["As", 0.6151, 0.625, 0.2687], ["As", 0.885, 0.875, 0.2687], ["Ga", 0.0, 0.0, 0.2303], ["In", 0.25, 0.25, 0.2303], ["Ga", 0.0, 0.5, 0.2303], ["In", 0.25, 0.75, 0.2303], ["Ga", 0.5, 0.0, 0.2303], ["In", 0.75, 0.25, 0.2303], ["Ga", 0.5, 0.5, 0.2303], ["In", 0.75, 0.75, 0.2303], ["As", 0.1151, 0.375, 0.1919], ["As", 0.385, 0.125, 0.1919], ["As", 0.1151, 0.875, 0.1919], ["As", 0.385, 0.625, 0.1919], ["As", 0.6151, 0.375, 0.1919], ["As", 0.885, 0.125, 0.1919], ["As", 0.6151, 0.875, 0.1919], ["As", 0.885, 0.625, 0.1919], ["Ga", 0.0, 0.25, 0.1536], ["In", 0.25, 0.0, 0.1536], ["Ga", 0.0, 0.75, 0.1536], ["In", 0.25, 0.5, 0.1536], ["Ga", 0.5, 0.25, 0.1536], ["In", 0.75, 0.0, 0.1536], ["Ga", 0.5, 0.75, 0.1536], ["In", 0.75, 0.5, 0.1536], ["As", 0.1151, 0.125, 0.1152], ["As", 0.385, 0.375, 0.1152], ["As", 0.1151, 0.625, 0.1152], ["As", 0.385, 0.875, 0.1152], ["As", 0.6151, 0.125, 0.1152], ["As", 0.885, 0.375, 0.1152], ["As", 0.6151, 0.625, 0.1152], ["As", 0.885, 0.875, 0.1152], ["Ga", 0.0042, 0.9951, 0.0767], ["In", 0.2501, 0.2506, 0.0767], ["Ga", 0.9959, 0.5043, 0.0771], ["In", 0.2525, 0.7491, 0.0751], ["Ga", 0.4996, 0.0008, 0.0761], ["In", 0.75, 0.2497, 0.0761], ["Ga", 0.499, 0.4991, 0.0772], ["In", 0.7463, 0.7515, 0.0756], ["As", 0.1215, 0.3901, 0.0395], ["As", 0.3781, 0.1204, 0.0371], ["As", 0.1192, 0.8737, 0.0343], ["As", 0.3866, 0.6184, 0.0365], ["As", 0.6103, 0.3755, 0.0369], ["As", 0.8886, 0.1196, 0.0386], ["As", 0.6091, 0.876, 0.0349], ["As", 0.879, 0.6222, 0.0364], ["Ga", 0.0217, 0.247, 0.0071], ["In", 0.2282, 0.024, 0.9947], ["Ga", 0.9871, 0.7551, 0.9986], ["In", 0.2636, 0.488, 0.9952], ["Ga", 0.4695, 0.264, 0.9999], ["In", 0.7763, 0.9704, 0.9997], ["Ga", 0.5069, 0.7312, 0.9968], ["In", 0.7221, 0.5245, 0.9971], ["O", 0.1502, 0.5993, 0.4102], ["La", 0.7379, 0.402, 0.8762], ["La", 0.1502, 0.7081, 0.58], ["Ba", 0.8373, 0.2873, 0.7859], ["La", 0.0265, 0.4495, 0.9373], ["O", 0.6835, 0.9812, 0.739], ["O", 0.2199, 0.6311, 0.5016], ["O", 0.2762, 0.1916, 0.8505], ["Ba", 0.5059, 0.973, 0.948], ["O", 0.825, 0.1942, 0.6517], ["O", 0.454, 0.0365, 0.8002], ["O", 0.5605, 0.9549, 0.8832], ["Ba", 0.3391, 0.9618, 0.8539], ["O", 0.931, 0.3065, 0.9723], ["La", 0.7145, 0.1361, 0.7046], ["O", 0.3754, 0.4127, 0.491], ["O", 0.4002, 0.7445, 0.8252], ["La", 0.6407, 0.0741, 0.794], ["La", 0.9303, 0.2397, 0.6], ["O", 0.157, 0.2643, 0.7845], ["O", 0.2879, 0.1082, 0.7403], ["O", 0.9863, 0.7577, 0.7983], ["O", 0.5554, 0.2277, 0.6817], ["O", 0.7013, 0.4431, 0.9487], ["La", 0.7235, 0.0735, 0.882], ["Ba", 0.1232, 0.7154, 0.6998], ["O", 0.2794, 0.0072, 0.9429], ["Ba", 0.3737, 0.9046, 0.7537], ["O", 0.0259, 0.675, 0.9592], ["O", 0.9257, 0.1651, 0.7323], ["O", 0.1512, 0.9, 0.6004], ["Ba", 0.5706, 0.4024, 0.7254], ["O", 0.7055, 0.2149, 0.838], ["O", 0.5644, 0.502, 0.8743], ["O", 0.9979, 0.2626, 0.5024], ["La", 0.9565, 0.5999, 0.8403], ["O", 0.6142, 0.1321, 0.4043], ["O", 0.5009, 0.6862, 0.481], ["Ba", 0.7521, 0.5036, 0.4305], ["Ba", 0.0345, 0.2545, 0.437], ["O", 0.0655, 0.486, 0.6964], ["Ba", 0.0687, 0.0292, 0.653], ["O", 0.7213, 0.7369, 0.4379], ["O", 0.7992, 0.2582, 0.438], ["Ba", 0.053, 0.7436, 0.4797], ["O", 0.2904, 0.0778, 0.6434], ["La", 0.3182, 0.2288, 0.5985], ["O", 0.5947, 0.5168, 0.6587], ["Ba", 0.547, 0.4458, 0.5315], ["O", 0.249, 0.6955, 0.7489], ["Ba", 0.8543, 0.5318, 0.5662], ["La", 0.7276, 0.2507, 0.9655], ["O", 0.4907, 0.3065, 0.5798], ["Ba", 0.4961, 0.5297, 0.9361], ["O", 0.3953, 0.3905, 0.7724], ["Ba", 0.4231, 0.564, 0.6214], ["O", 0.7485, 0.4886, 0.4965], ["O", 0.1932, 0.6481, 0.6361], ["La", 0.35, 0.21, 0.7908], ["Ba", 0.2091, 0.7561, 0.9304], ["O", 0.8959, 0.8649, 0.9783], ["O", 0.6307, 0.6597, 0.976], ["Ba", 0.8657, 0.878, 0.7544], ["O", 0.1387, 0.8176, 0.8663], ["Ba", 0.4017, 0.5304, 0.8302], ["La", 0.1923, 0.7443, 0.8077], ["Ba", 0.3643, 0.8116, 0.5164], ["O", 0.9162, 0.7332, 0.5344], ["Ba", 0.2524, 0.9829, 0.4383], ["O", 0.4216, 0.7618, 0.9582], ["O", 0.7853, 0.2406, 0.9096], ["Ba", 0.8207, 0.8796, 0.5691], ["Ba", 0.158, 0.4045, 0.5247], ["O", 0.9259, 0.0596, 0.5795], ["Ba", 0.7078, 0.0165, 0.4574], ["O", 0.2625, 0.2027, 0.4332], ["O", 0.376, 0.4009, 0.4034], ["O", 0.7318, 0.0496, 0.9533], ["O", 0.1308, 0.1673, 0.9817], ["O", 0.5359, 0.5601, 0.4166], ["La", 0.6917, 0.7066, 0.5061], ["Ba", 0.6491, 0.3295, 0.6295], ["O", 0.1556, 0.2473, 0.5698], ["O", 0.3916, 0.0437, 0.5706], ["La", 0.098, 0.254, 0.8427], ["La", 0.0981, 0.074, 0.7603], ["O", 0.0444, 0.9242, 0.7139], ["Ba", 0.4643, 0.2552, 0.4521], ["O", 0.7831, 0.4032, 0.7114], ["O", 0.5313, 0.198, 0.9611], ["O", 0.0054, 0.1025, 0.8185], ["O", 0.3775, 0.3656, 0.9769], ["O", 0.0727, 0.2515, 0.6482], ["O", 0.3058, 0.3899, 0.6359], ["La", 0.3401, 0.9217, 0.611], ["Ba", 0.834, 0.7302, 0.9267], ["La", 0.1158, 0.4586, 0.636], ["O", 0.3422, 0.745, 0.5793], ["O", 0.8871, 0.9769, 0.8924], ["O", 0.7647, 0.9434, 0.8183], ["O", 0.9565, 0.4581, 0.4235], ["Ba", 0.9777, 0.1066, 0.9346], ["O", 0.8373, 0.7389, 0.8621], ["Ba", 0.1912, 0.4705, 0.7579], ["O", 0.1792, 0.906, 0.4975], ["La", 0.9615, 0.9062, 0.8434], ["La", 0.9459, 0.3126, 0.6919], ["O", 0.6266, 0.1983, 0.4979], ["La", 0.3296, 0.5592, 0.4569], ["Ba", 0.6286, 0.7883, 0.8452], ["O", 0.3197, 0.7606, 0.4286], ["O", 0.4892, 0.9576, 0.4278], ["O", 0.8938, 0.4426, 0.6304], ["O", 0.0816, 0.5249, 0.5768], ["Ba", 0.5954, 0.1202, 0.5543], ["O", 0.687, 0.9045, 0.5186], ["O", 0.9115, 0.5214, 0.8977], ["Ba", 0.0972, 0.0634, 0.5379], ["O", 0.8428, 0.4527, 0.8267], ["O", 0.0879, 0.2877, 0.9039], ["O", 0.1542, 0.5421, 0.8211], ["Ba", 0.2851, 0.2306, 0.9272], ["O", 0.7798, 0.3071, 0.5634], ["La", 0.8052, 0.2981, 0.5013], ["Ba", 0.792, 0.5664, 0.6723], ["O", 0.222, 0.5194, 0.9436], ["La", 0.5192, 0.7554, 0.4244], ["O", 0.2076, 0.9407, 0.7924], ["O", 0.6549, 0.2258, 0.7552], ["O", 0.8577, 0.9255, 0.4076], ["O", 0.6526, 0.6276, 0.5576], ["Ba", 0.3408, 0.2235, 0.6876], ["O", 0.0633, 0.0488, 0.4196]]}, "structure_after_r2scan": {"lattice_angstrom": [[11.782, 0.0, 0.0], [0.0, 11.782, 0.0], [0.0, 0.0, 38.362]], "sites_fractional": [["Ga", 0.9807, 0.9899, 0.384], ["In", 0.2729, 0.2729, 0.3865], ["Ga", 0.0302, 0.521, 0.3889], ["In", 0.2326, 0.7229, 0.3833], ["Ga", 0.5212, 0.0238, 0.3838], ["In", 0.7414, 0.2319, 0.3855], ["Ga", 0.4772, 0.4872, 0.3799], ["In", 0.7826, 0.7801, 0.3868], ["As", 0.1159, 0.3736, 0.3483], ["As", 0.386, 0.1293, 0.3465], ["As", 0.1121, 0.8707, 0.3473], ["As", 0.3834, 0.6285, 0.3424], ["As", 0.6179, 0.3734, 0.3467], ["As", 0.8875, 0.1302, 0.3449], ["As", 0.6171, 0.8719, 0.347], ["As", 0.8939, 0.6301, 0.349], ["Ga", 0.0024, 0.2531, 0.3073], ["In", 0.2492, 0.9994, 0.3088], ["Ga", 0.0011, 0.7505, 0.307], ["In", 0.2464, 0.4962, 0.3071], ["Ga", 0.502, 0.2504, 0.3072], ["In", 0.7507, 0.0015, 0.3079], ["Ga", 0.5024, 0.7527, 0.3063], ["In", 0.7536, 0.504, 0.3091], ["As", 0.1151, 0.125, 0.2687], ["As", 0.385, 0.375, 0.2687], ["As", 0.1151, 0.625, 0.2687], ["As", 0.385, 0.875, 0.2687], ["As", 0.6151, 0.125, 0.2687], ["As", 0.885, 0.375, 0.2687], ["As", 0.6151, 0.625, 0.2687], ["As", 0.885, 0.875, 0.2687], ["Ga", 0.0, 0.0, 0.2303], ["In", 0.25, 0.25, 0.2303], ["Ga", 0.0, 0.5, 0.2303], ["In", 0.25, 0.75, 0.2303], ["Ga", 0.5, 0.0, 0.2303], ["In", 0.75, 0.25, 0.2303], ["Ga", 0.5, 0.5, 0.2303], ["In", 0.75, 0.75, 0.2303], ["As", 0.1151, 0.375, 0.1919], ["As", 0.385, 0.125, 0.1919], ["As", 0.1151, 0.875, 0.1919], ["As", 0.385, 0.625, 0.1919], ["As", 0.6151, 0.375, 0.1919], ["As", 0.885, 0.125, 0.1919], ["As", 0.6151, 0.875, 0.1919], ["As", 0.885, 0.625, 0.1919], ["Ga", 0.0, 0.25, 0.1536], ["In", 0.25, 0.0, 0.1536], ["Ga", 0.0, 0.75, 0.1536], ["In", 0.25, 0.5, 0.1536], ["Ga", 0.5, 0.25, 0.1536], ["In", 0.75, 0.0, 0.1536], ["Ga", 0.5, 0.75, 0.1536], ["In", 0.75, 0.5, 0.1536], ["As", 0.1151, 0.125, 0.1152], ["As", 0.385, 0.375, 0.1152], ["As", 0.1151, 0.625, 0.1152], ["As", 0.385, 0.875, 0.1152], ["As", 0.6151, 0.125, 0.1152], ["As", 0.885, 0.375, 0.1152], ["As", 0.6151, 0.625, 0.1152], ["As", 0.885, 0.875, 0.1152], ["Ga", 0.0029, 0.995, 0.0767], ["In", 0.2483, 0.2521, 0.0768], ["Ga", 0.9961, 0.5046, 0.0773], ["In", 0.2499, 0.7503, 0.0748], ["Ga", 0.4996, 0.0018, 0.0763], ["In", 0.7504, 0.2486, 0.0763], ["Ga", 0.4964, 0.5001, 0.0771], ["In", 0.7452, 0.7532, 0.0756], ["As", 0.1174, 0.3879, 0.0398], ["As", 0.3782, 0.1213, 0.0385], ["As", 0.1148, 0.8741, 0.0345], ["As", 0.3787, 0.6148, 0.0367], ["As", 0.6068, 0.372, 0.0386], ["As", 0.8845, 0.1144, 0.0393], ["As", 0.6049, 0.8757, 0.0355], ["As", 0.8799, 0.6236, 0.0379], ["Ga", 0.0194, 0.2407, 0.0083], ["In", 0.2314, 0.0225, 0.9964], ["Ga", 0.9823, 0.7552, 0.9979], ["In", 0.2576, 0.4813, 0.994], ["Ga", 0.4675, 0.2629, 0.0003], ["In", 0.7697, 0.9681, 0.9986], ["Ga", 0.4994, 0.7293, 0.998], ["In", 0.7176, 0.5249, 0.0022], ["O", 0.1393, 0.6063, 0.4103], ["La", 0.7292, 0.4011, 0.8685], ["La", 0.1527, 0.6821, 0.5716], ["Ba", 0.8456, 0.2884, 0.7802], ["La", 0.0192, 0.4251, 0.9345], ["O", 0.6623, 0.9709, 0.7414], ["O", 0.2261, 0.6226, 0.5053], ["O", 0.2461, 0.163, 0.854], ["Ba", 0.5022, 0.9714, 0.9478], ["O", 0.793, 0.1954, 0.6502], ["O", 0.4454, 0.0486, 0.8031], ["O", 0.5574, 0.9542, 0.8856], ["Ba", 0.3311, 0.9513, 0.8546], ["O", 0.9285, 0.2906, 0.9725], ["La", 0.7012, 0.1239, 0.7044], ["O", 0.4031, 0.4103, 0.4931], ["O", 0.3954, 0.7544, 0.8214], ["La", 0.6332, 0.0772, 0.795], ["La", 0.8996, 0.2271, 0.6005], ["O", 0.1231, 0.2542, 0.7902], ["O", 0.279, 0.1163, 0.7411], ["O", 0.9758, 0.7523, 0.7982], ["O", 0.5438, 0.2274, 0.684], ["O", 0.7139, 0.458, 0.9521], ["La", 0.7243, 0.0763, 0.8804], ["Ba", 0.1137, 0.7013, 0.698], ["O", 0.2734, 0.0011, 0.9446], ["Ba", 0.3835, 0.9102, 0.756], ["O", 0.0242, 0.6732, 0.9599], ["O", 0.9045, 0.1556, 0.726], ["O", 0.1551, 0.8845, 0.5931], ["Ba", 0.5637, 0.3962, 0.7283], ["O", 0.7121, 0.2187, 0.8353], ["O", 0.5606, 0.5146, 0.8737], ["O", 0.9825, 0.254, 0.5024], ["La", 0.9575, 0.5932, 0.8395], ["O", 0.6167, 0.1267, 0.4034], ["O", 0.4956, 0.6941, 0.4812], ["Ba", 0.7491, 0.5017, 0.4294], ["Ba", 0.0241, 0.2522, 0.4367], ["O", 0.0696, 0.4623, 0.6961], ["Ba", 0.0608, 0.0162, 0.6479], ["O", 0.7144, 0.7408, 0.4361], ["O", 0.7875, 0.2711, 0.4358], ["Ba", 0.0711, 0.7345, 0.4774], ["O", 0.2818, 0.0614, 0.6422], ["La", 0.3286, 0.2012, 0.5955], ["O", 0.5786, 0.5176, 0.6648], ["Ba", 0.5544, 0.4365, 0.5388], ["O", 0.237, 0.6816, 0.7476], ["Ba", 0.8657, 0.5189, 0.5644], ["La", 0.7255, 0.2558, 0.9631], ["O", 0.5007, 0.2744, 0.5781], ["Ba", 0.5006, 0.5274, 0.9366], ["O", 0.38, 0.3854, 0.777], ["Ba", 0.3997, 0.5661, 0.6289], ["O", 0.7371, 0.4876, 0.4965], ["O", 0.1874, 0.6319, 0.6356], ["La", 0.3219, 0.2054, 0.7945], ["Ba", 0.2029, 0.7424, 0.9284], ["O", 0.8866, 0.859, 0.977], ["O", 0.6264, 0.6581, 0.9804], ["Ba", 0.8613, 0.8906, 0.7572], ["O", 0.1318, 0.8122, 0.8662], ["Ba", 0.3934, 0.5391, 0.8278], ["La", 0.1847, 0.7479, 0.8032], ["Ba", 0.3712, 0.8264, 0.5202], ["O", 0.9765, 0.7201, 0.5406], ["Ba", 0.2504, 0.9872, 0.4383], ["O", 0.4195, 0.7557, 0.9582], ["O", 0.7545, 0.2533, 0.9073], ["Ba", 0.8338, 0.8476, 0.5678], ["Ba", 0.162, 0.3785, 0.5218], ["O", 0.9186, 0.0417, 0.587], ["Ba", 0.7167, 0.0062, 0.4557], ["O", 0.2565, 0.211, 0.4362], ["O", 0.377, 0.4014, 0.4051], ["O", 0.7434, 0.0508, 0.9517], ["O", 0.1339, 0.1657, 0.9844], ["O", 0.5347, 0.5636, 0.4171], ["La", 0.6838, 0.6992, 0.5028], ["Ba", 0.6282, 0.3308, 0.6319], ["O", 0.1905, 0.2117, 0.558], ["O", 0.4095, 0.0077, 0.5718], ["La", 0.0619, 0.1984, 0.8456], ["La", 0.0905, 0.0609, 0.7558], ["O", 0.0327, 0.9101, 0.7121], ["Ba", 0.4729, 0.2478, 0.453], ["O", 0.7792, 0.4145, 0.7133], ["O", 0.5316, 0.1923, 0.9632], ["O", 0.9809, 0.0578, 0.8063], ["O", 0.3789, 0.3657, 0.9771], ["O", 0.0506, 0.2395, 0.6428], ["O", 0.3039, 0.3721, 0.6321], ["La", 0.3323, 0.8953, 0.6118], ["Ba", 0.8201, 0.6808, 0.9298], ["La", 0.1142, 0.4413, 0.6341], ["O", 0.3509, 0.7243, 0.5792], ["O", 0.9134, 0.0327, 0.8844], ["O", 0.7456, 0.9442, 0.8254], ["O", 0.9553, 0.4588, 0.4242], ["Ba", 0.9797, 0.0698, 0.9419], ["O", 0.8356, 0.7372, 0.8679], ["Ba", 0.1753, 0.46, 0.7598], ["O", 0.1864, 0.9029, 0.4961], ["La", 0.9506, 0.8909, 0.8455], ["La", 0.9282, 0.3126, 0.6884], ["O", 0.6323, 0.1734, 0.496], ["La", 0.3465, 0.5579, 0.4618], ["Ba", 0.6206, 0.7852, 0.8485], ["O", 0.3146, 0.7595, 0.4296], ["O", 0.4809, 0.9602, 0.4261], ["O", 0.88, 0.439, 0.6315], ["O", 0.0869, 0.4922, 0.5744], ["Ba", 0.6086, 0.0969, 0.5548], ["O", 0.7132, 0.8908, 0.5145], ["O", 0.9076, 0.5041, 0.8943], ["Ba", 0.0889, 0.0364, 0.54], ["O", 0.8376, 0.4572, 0.8213], ["O", 0.0766, 0.2689, 0.9049], ["O", 0.1517, 0.5549, 0.8206], ["Ba", 0.2745, 0.2228, 0.9256], ["O", 0.7609, 0.304, 0.5611], ["La", 0.7941, 0.2931, 0.4999], ["Ba", 0.7749, 0.5713, 0.6725], ["O", 0.2113, 0.5038, 0.9429], ["La", 0.5128, 0.7611, 0.4229], ["O", 0.2087, 0.943, 0.7906], ["O", 0.659, 0.2207, 0.7542], ["O", 0.8615, 0.9201, 0.4055], ["O", 0.6981, 0.6562, 0.5591], ["Ba", 0.3287, 0.2161, 0.6858], ["O", 0.0611, 0.0507, 0.4182]]}, "definitions": "The barrier for holes is the channel's valence edge less the insulator's, and that for electrons is the insulator's conduction edge less the channel's. By our own rule, the glass's valence edge passes over one filled level for every 20 anions, which in oxides usually puts it 0.2 to 0.7 eV under the highest, and with nitrogen can put it further. Its conduction edge passes over up to as many empty levels that are spread over fewer than ten atoms.", "run_times": ["r²SCAN and HSE06 on the channel's crystal in our DFT code (8 atoms): 279 s on 16 vCPUs (AMD EPYC).", "melt, quench and vibrations of the glass with PET-MAD, 6 runs (88 atoms): 822 to 1,468 s each on 4 vCPUs (AMD EPYC, Intel Xeon).", "r²SCAN relaxation of the glass in our DFT code, 6 runs (88 atoms): 167 to 626 s each on 16 vCPUs (AMD EPYC, Intel Xeon).", "levels of the glass in our DFT code, once with HSE06 and twice with dielectric-dependent PBE0, 6 runs (88 atoms): 311 to 459 s each on 16 vCPUs (AMD EPYC, Intel Xeon).", "melt and quench of the insulator on the channel with PET-MAD, 10 runs (221 atoms): 669 to 2,112 s each on 16 vCPUs (AMD EPYC, Intel Xeon).", "r²SCAN relaxation of the stack in our DFT code, 10 runs (221 atoms): 348 to 689 s each on 16 vCPUs (AMD EPYC, Intel Xeon)."]}